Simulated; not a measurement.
{"title": "Selective deposition: binding and first reactions of EtOH [ethanol] on bare Co(0001)", "notation": "A star marks what is bound to the surface.", "series": [{"series": "Selective deposition: EtOH [ethanol] on each surface", "what_changes": "the surface"}, {"series": "Selective deposition: each inhibitor on bare Co(0001)", "what_changes": "the inhibitor"}], "method": {"slab": "The slab was cut from the bulk crystal, with 4 atomic layers. The lowest 2 are held at the bulk's places. For this record DFT relaxed all but the 32 held atoms of the slab's 64 (Co₆₄), in a periodic cell of 9.85 by 9.85 Å at 120° (0.84 nm²) that is 25 Å high.", "dft": "Plane-wave PAW DFT in our DFT code, with a cutoff of 540 eV (around which the plane waves fade out), a 3×3 mesh of k-points shifted from Γ by 0.5 and 0.5 of a step, Gaussian smearing of 0.2 eV and a dipole correction. Each gas is one molecule in a box, at the same cutoff. Structures were converged on r²SCAN+rVV10's own forces, to 0.03 eV/Å unless a doubt says otherwise, by our optimiser, in which a learned potential only chooses the next point. Each energy is then a single point with a search for lower electronic states, magnetic ones included. That search keeps the slab's magnetic order.", "search_for_poses": "Poses of the whole molecule were proposed by the learned potential PET-MAD-S 1.6.0, the learned potential PET-OMat-S 1.0.0 and another learned potential, from 320 starts and by brief heating. DFT relaxed 6 of the lowest. The bound state is the lowest that stayed whole, of those and of the reactions' own starts, and a lower one may exist.", "search_for_reactions": "The sorts of reaction were chosen by rule, from the molecule's groups and the face's sites. Each was searched with the potential PET-MAD (PET-MAD-S 1.6, learned from r²SCAN without spin), with D3(BJ) added, from many docked starts at a few sites of each kind and from the lowest poses, by climbing from half-made bonds and by driving them. DFT followed the likeliest paths of the likeliest sorts, going by their tops and by how firmly their products are held. A product is its own path's, and a lower one may lie at another site. A saddle has a negative curvature in DFT, and was followed down on both sides. No barrier was searched for between the gas, the bound state and a path's own start. A lower path, or another reaction altogether, may exist.", "states": "All of these are r²SCAN+rVV10's, unless a key names another method. An atom's number is its place in the cell, and a bonded neighbour is any atom within about 1.3 times the sum of the covalent radii, which at a saddle can be a mere contact. Energies count from the surface before the step, with any arriving gas far away. An imaginary wavenumber is from DFT's curvature along a direction that the optimiser's model gave, so its size is a lower limit. Atoms' moments are Hirshfeld's. Where a molecule has no bound empty level, its LUMO is a state of its box. A d band's centre is taken from 10 eV below the Fermi level to 5 eV above. The dipole is the whole cell's, and is positive where its positive end is on top. Lists of vibrations hold the other atoms still, and so can give a smaller imaginary one. Positions are those of the molecule and the atoms that hold it, with the vacuum along +z."}, "known_errors": ["This method's transition states missed our check against measurements: r²SCAN+rVV10 put 18 of 19, mostly of small molecules on silicon and metals, lower against the gas than experiments do, and was off by 0.38 eV on average (76% of their mean size, or 3.7 decades in a rate at 250 °C), and rev-vdW-DF2 by 0.30 eV (59%). A second check judged r²SCAN+rVV10's mean errors by pass marks that we fixed beforehand. Its measurements are mostly of small molecules, and its desorptions mostly of weakly bound ones, near 200 K. The 55 free-energy barriers to desorption from metals were 22% off, mostly too high, which passes, but is no better than guessing one value for all (rev-vdW-DF2 was 30% off, mostly too low, and misses). Without Au and Ag r²SCAN+rVV10's error is 32%, which would miss. The 31 on bare oxides and graphite were 18% off, which passes (rev-vdW-DF2 was 29% off, and misses). The 20 prefactors of desorption were 1.5 decades off, mostly too high, which only just passes, but is no better than guessing one value for all. The 16 free-energy barriers to a first reaction on metals were 26% off, mostly too low, which misses (rev-vdW-DF2 was 26% off, mostly too low, and misses). The 14 free-energy barriers to a layer's decomposition on metals were 51% off, mostly too high, which misses, and is no better than guessing one value for all (rev-vdW-DF2 was 50% off, and misses). The worst was four times too high, in a perfect layer that left its fragments no free site, and 3 more layers gave no value. The 10 chances that a precursor reacts at a collision were 4.2 decades off, too high in 8, which misses, and is no better than guessing one value for all (rev-vdW-DF2 was 4.0 decades off, too high in 8, and misses). About half of those references are our estimates from the dose that saturates a face, whereas the calculation is for its best site. The 12 chances that H₂ or CH₄ reacts at a collision with a metal were 1.6 decades off, too high in 12, which passes (rev-vdW-DF2 was 1.0 decades off, too high in 10, and passes). The 43 full layers' densities were 27% off, which misses. On metals the outcome was right for 42 of 43 molecules that react on heating, and 18 of 27 that leave whole, which misses. Another 5 of its slowest cases hadn't ended. No rate was checked for a precursor of Mo, Ru or Hf, on a native oxide, or for any precursor on a layer.", "In r²SCAN+rVV10, 39 bound states moved by 0.02 eV on average (1% of the binding), and by 0.2 eV at most. The tops of 34 fastest reactions moved by 0.11 eV (11% of the barrier): four were lower by 0.1 to 0.5 eV, and three were higher, the worst by 0.8 and 1.2 eV. Once a slower reaction's top fell by 0.5 eV, which made it the fastest. Both searches share their potentials and their rules for sites, so they can miss the same path.", "Four cases with cobalt's spin, three of them on its oxide, were repeated in VASP as r²SCAN+rVV10 single points. Of their 14 energies, 12 agree within 0.03 eV (by 1% of their mean size, on average). The other two are 0.4 and 1.1 eV higher in VASP (32% and 24%), which kept another spin in the first, and probably another electronic state in the second. Two repeats on the metal didn't finish.", "Outside the rates, energies are electronic ones, extrapolated to no smearing, with no zero-point, thermal or entropy terms and no spin–orbit coupling. They hold for this slab and coverage, and the slab's size wasn't varied for this case.", "The face is one ideal slab, without steps, defects or impurities other than any that its description names, and it carries one such molecule in each cell.", "These are calculated steps on ideal slabs, and no forecast of whether or where a film grows, even where the methods agree. A rule that we built on such steps called 22 of 50 published cases of selective deposition rightly (44%), where always saying “no selectivity” gets 25."], "binding": {"value": {"quantity": "adsorption energy, which is negative where it binds. With its sign turned it's the barrier to desorption, if none lies in the way of adsorption", "eV": {"r²SCAN+rVV10": -0.78, "optB88-vdW": -0.69, "rev-vdW-DF2": -0.63, "RPBE": 0.08}}, "relaxed_poses_above_the_lowest_in_r²SCAN+rVV10_eV": "0.00, 0.00, 0.00, 0.00, 0.00, 0.03. These are the relaxations' own energies, before any search for a lower magnetic state.", "held_by": "1 bond between its O and the face's Co", "shortest_distances_Å": {"its O to the face's Co": 2.12}, "states": {"the surface alone": {"bonded_neighbours_Å": {"Co49": "9 Co at 2.39 to 2.46"}, "bader_charges_e": {"Co49": -0.02}, "moments_muB": {"cell": 114.57, "Co49": 1.8}, "work_function_eV": 5.11, "d_band_centres_from_the_fermi_level_eV": {"Co49": -1.72}, "cell's_moment_by_method_muB": {"r²SCAN+rVV10": 114.6, "rev-vdW-DF2": 106.6, "optB88-vdW": 106.2, "RPBE": 107.5}, "dipole_e_Å": 0.02}, "the free molecule": {"bonded_neighbours_Å": {"O67": "H73 0.96, C66 1.43", "H73": "O67 0.96"}, "bader_charges_e": {"O67": -1.11, "H73": 0.56}, "homo_lumo_gap_eV": {"r²SCAN+rVV10": 6.35}}, "the bound molecule": {"bonded_neighbours_Å": {"Co49": "O67 2.12, 9 Co at 2.48 to 2.49", "O67": "H73 0.97, C66 1.45, Co49 2.12", "H73": "O67 0.97"}, "bader_charges_e": {"Co49": 0.17, "O67": -1.15, "H73": 0.58, "sum over the atoms from the gas": 0.0}, "moments_muB": {"cell": 114.62, "Co49": 1.82, "O67": 0.01, "H73": -0.01}, "work_function_eV": 3.93, "dipole_e_Å": 0.57}}, "vibrations": {"method": "r²SCAN+rVV10, harmonic, with imaginary wavenumbers written as negative", "moving_atoms": "C2H6O", "zero_point_energy_less_the_reactants_eV": 0.02, "wavenumbers_per_cm": [3727, 3093, 3071, 3047, 3010, 2983, 1493, 1472, 1463, 1402, 1386, 1340, 1258, 1124, 1059, 1031, 866, 792, 437, 352, 288, 209, 146, 84, 60, 45, 23]}, "positions_Å": "Co49 1.23 0.71 12.14; C65 1.99 -1.12 15.49; C66 0.83 -0.22 15.17; O67 1.19 0.85 14.26; H68 2.82 -0.57 15.94; H69 2.36 -1.61 14.58; H70 1.68 -1.91 16.18; H71 0.02 -0.75 14.67; H72 0.42 0.25 16.08; H73 1.99 1.28 14.56"}, "reactions": [{"sort": "scission of its O–H bond", "equation": "EtOH → OEt* + H*, by O–H scission", "reacting_bonds": {"where_the_path's_search_began": "with the molecule's H brought to a Co atom bonded to nine Co, and its O to a Co atom bonded to nine Co", "bonds_to_break": ["O67–H73"], "pairs_that_the_search_drew_together": ["H73–Co64", "O67–Co49"]}, "outcome": "One saddle was found on the path.", "values": [{"quantity": "barrier, from the bound molecule to the highest saddle", "eV": {"r²SCAN+rVV10": 0.93, "optB88-vdW": 0.86, "rev-vdW-DF2": 0.82, "RPBE": 0.98}, "agreement": "The slab's 3 methods with dispersion span 0.11 eV, or 12% of r²SCAN+rVV10's value."}, {"quantity": "energy of the highest saddle, from the reactants apart", "eV": {"r²SCAN+rVV10": 0.15, "optB88-vdW": 0.17, "rev-vdW-DF2": 0.2, "RPBE": 1.06}}, {"quantity": "reaction energy with all the products on the surface, from the reactants apart", "eV": {"r²SCAN+rVV10": -1.7, "optB88-vdW": -1.35, "rev-vdW-DF2": -1.3, "RPBE": -0.36}}], "states": [{"state": "the path's start", "is": "a minimum", "energy_eV": -0.77, "lengths_Å": {"O67–H73": 0.97, "H73–Co64": 2.84, "O67–Co49": 2.15}, "bonded_neighbours_Å": {"Co49": "O67 2.15, 9 Co at 2.48 to 2.50", "Co64": "9 Co at 2.37 to 2.50", "O67": "H73 0.97, C66 1.45, Co49 2.15", "H73": "O67 0.97"}, "bader_charges_e": {"Co49": 0.17, "Co64": -0.07, "O67": -1.14, "H73": 0.58, "sum over the atoms from the gas": -0.01}, "moments_muB": {"cell": 114.62, "Co49": 1.82, "Co64": 1.79, "O67": 0.01, "H73": -0.01}, "work_function_eV": 4.06, "dipole_e_Å": 0.51}, {"state": "the saddle", "is": "a saddle", "energy_eV": 0.15, "lengths_Å": {"O67–H73": 1.47, "H73–Co64": 1.89, "O67–Co49": 1.96}, "imaginary_wavenumber_per_cm": 1087, "bonded_neighbours_Å": {"Co49": "H73 1.82, O67 1.96, 9 Co at 2.45 to 2.52", "Co64": "9 Co at 2.38 to 2.52", "O67": "C66 1.42, Co49 1.96", "H73": "Co49 1.82, Co52 1.84"}, "bader_charges_e": {"Co49": 0.26, "Co64": 0.04, "O67": -1.04, "H73": -0.01, "sum over the atoms from the gas": -0.5}, "moments_muB": {"cell": 114.6, "Co49": 1.78, "Co64": 1.76, "O67": -0.05, "H73": -0.03}, "work_function_eV": 4.67, "dipole_e_Å": 0.23, "other_bonds_since_the_reactants": "Co52–H73 formed"}, {"state": "the path's end", "is": "a minimum", "energy_eV": -1.7, "lengths_Å": {"O67–H73": 3.02, "H73–Co64": 1.76, "O67–Co49": 1.99}, "bonded_neighbours_Å": {"Co49": "H73 1.76, O67 1.99, 9 Co at 2.45 to 2.52", "Co64": "H73 1.76, 9 Co at 2.42 to 2.48", "O67": "C66 1.44, Co50 1.96, Co54 1.96, Co49 1.99", "H73": "Co52 1.76, Co64 1.76, Co49 1.76"}, "bader_charges_e": {"Co49": 0.29, "Co64": 0.07, "O67": -1.16, "H73": -0.37, "sum over the atoms from the gas": -0.94}, "moments_muB": {"cell": 115.49, "Co49": 1.82, "Co64": 1.78, "O67": 0.14, "H73": 0.0}, "work_function_eV": 4.27, "dipole_e_Å": 0.41, "other_bonds_since_the_reactants": "Co49–H73, Co50–O67, Co52–H73 and Co54–O67 formed"}], "vibrations_at_its_top": {"method": "r²SCAN+rVV10, harmonic, with imaginary wavenumbers written as negative", "moving_atoms": "C2H6CoO", "zero_point_energy_less_the_reactants_eV": -0.21, "wavenumbers_per_cm": [3106, 3056, 3000, 2913, 2866, 1480, 1459, 1438, 1377, 1359, 1282, 1145, 1087, 1042, 1008, 882, 786, 673, 436, 397, 275, 214, 197, 176, 139, 123, 74, 56, 30, -1087]}, "positions_Å": {"the saddle": "Co49 1.23 0.75 12.12; Co52 2.45 -1.45 11.99; Co64 0.01 -1.45 12.00; C65 2.21 2.21 15.25; C66 2.10 0.73 14.95; O67 1.04 0.46 14.05; H68 1.25 2.60 15.60; H69 2.49 2.77 14.34; H70 2.98 2.40 16.00; H71 3.06 0.36 14.54; H72 1.91 0.17 15.87; H73 1.27 -0.72 13.20", "the path's end": "Co49 1.23 0.70 12.16; Co50 -0.03 2.85 12.10; Co52 2.46 -1.42 12.02; Co54 2.48 2.85 12.11; Co64 0.00 -1.42 12.02; C65 1.10 3.67 15.39; C66 1.22 2.24 14.91; O67 1.22 2.20 13.47; H68 0.17 4.12 15.04; H69 1.94 4.26 15.02; H70 1.11 3.69 16.48; H71 2.15 1.77 15.24; H72 0.37 1.63 15.24; H73 1.23 -0.79 13.11"}}, {"sort": "scission of one of its C–H bonds", "equation": "EtOH → C₂H₅O* + H*, by C–H scission", "reacting_bonds": {"where_the_path's_search_began": "at a C bonded to one C and three H, over one Co atom", "bonds_to_break": ["C65–H68"], "pairs_that_the_search_drew_together": ["H68–Co52", "C65–Co52"]}, "outcome": "One saddle was found on the path.", "values": [{"quantity": "barrier, from the bound molecule to the highest saddle", "eV": {"r²SCAN+rVV10": 0.91, "optB88-vdW": 0.94, "rev-vdW-DF2": 0.84, "RPBE": 1.17}, "agreement": "The slab's 3 methods with dispersion span 0.10 eV, or 11% of r²SCAN+rVV10's value."}, {"quantity": "energy of the highest saddle, from the reactants apart", "eV": {"r²SCAN+rVV10": 0.14, "optB88-vdW": 0.25, "rev-vdW-DF2": 0.21, "RPBE": 1.26}}, {"quantity": "reaction energy with all the products on the surface, from the reactants apart", "eV": {"r²SCAN+rVV10": -0.7, "optB88-vdW": -0.42, "rev-vdW-DF2": -0.47, "RPBE": 0.66}}], "states": [{"state": "the saddle", "is": "a saddle", "energy_eV": 0.14, "lengths_Å": {"C65–H68": 1.58, "H68–Co52": 1.56, "C65–Co52": 2.16}, "imaginary_wavenumber_per_cm": 956, "bonded_neighbours_Å": {"Co52": "H68 1.56, C65 2.16, 9 Co at 2.46 to 2.52", "C65": "H70 1.09, H69 1.09, C66 1.50, Co52 2.16", "H68": "Co52 1.56"}, "bader_charges_e": {"Co52": 0.08, "C65": -0.16, "H68": -0.11, "sum over the atoms from the gas": -0.26}, "moments_muB": {"cell": 114.35, "Co52": 1.38, "C65": -0.06, "H68": -0.02}, "work_function_eV": 3.93, "dipole_e_Å": 0.57, "other_bonds_since_the_reactants": "Co64–O67 formed"}, {"state": "the path's end", "is": "a minimum", "energy_eV": -0.7, "lengths_Å": {"C65–H68": 2.8, "H68–Co52": 1.75, "C65–Co52": 2.14}, "bonded_neighbours_Å": {"Co52": "H68 1.75, C65 2.14, 9 Co at 2.42 to 2.54", "C65": "H69 1.10, H70 1.13, C66 1.51, Co52 2.14, Co49 2.16", "H68": "Co51 1.70, Co56 1.74, Co52 1.75"}, "bader_charges_e": {"Co52": 0.2, "C65": -0.33, "H68": -0.36, "sum over the atoms from the gas": -0.73}, "moments_muB": {"cell": 114.83, "Co52": 1.68, "C65": 0.01, "H68": -0.01}, "work_function_eV": 3.99, "dipole_e_Å": 0.54, "other_bonds_since_the_reactants": "Co49–C65, Co51–H68, Co56–H68 and Co64–O67 formed"}]}], "rates": {"about": "Rates are by transition-state theory, from each named method's energies on r²SCAN+rVV10's structures, with a value for each temperature. The spread is the range of the methods' logarithms. rev-vdW-DF2 and optB88-vdW are close kin, so their agreement shows little. Gases are ideal, with their translation, rigid rotation, symmetry number and spin. Calculated vibrations are r²SCAN+rVV10's harmonic ones, of the whole molecule and of the surface's light atoms that it engages. A small imaginary one counts as real, and any under 50 cm⁻¹ is raised to that. Estimated vibrations come from a rule of ours, which turns a gas's rigid motions into soft vibrations and is fitted to calculated ones, so their prefactors are only typical ones. On 919 calculated states, most of them outside that fit, it misses the free energy's thermal part by 12% on average (about 13-fold in a rate at 280 °C), and by far more with bulky ligands, so it's shifted to match a like calculated state where there is one. Every site is taken to cover 0.2 nm², to match the calculated one, to ignore its neighbours and to trap each molecule that strikes it while it's empty. Desorption follows from that by detailed balance. “At once” marks a constant over kT/h, about 10¹³ s⁻¹, where this theory fails and no spread is given. A reaction's rate is how fast an unreacted site is converted for good, if that were its only reaction. A product can fall back until its by-product leaves, or until a further step uses it up, which is assumed to take a second. Only the time that a site spends unreacted is counted, so a rate can exceed that step's. An H atom that splits off an arriving molecule on a metal is assumed not to return. The rate includes the wait for a molecule, so it can't exceed the collisions, and methods that all reach that limit may still differ on the barrier. Tunnelling, other conformers and a weakly bound molecule's free gliding are left out, so the spread isn't the whole error. These are single steps on an ideal face, and not rates of growth.", "celsius": [150, 250, 350, 450], "gas_pressure_Pa": 10, "log10_collisions_with_a_site_per_second": [4.6, 4.5, 4.5, 4.5], "the_whole_molecule": {"vibrations": "calculated", "entropy_of_adsorption_J_per_mol_K_at_250_C_and_1_bar": -148, "desorption": {"log10_prefactor_per_second_at_250_C": 16.1, "arrhenius_activation_energy_eV_at_250_C": {"r²SCAN+rVV10": 0.68, "rev-vdW-DF2": 0.53, "optB88-vdW": 0.59}, "log10_rate_constant_per_second": {"r²SCAN+rVV10": [8.0, 9.5, 10.6, 11.3], "rev-vdW-DF2": [9.8, 11.0, 11.8, 12.3], "optB88-vdW": [9.0, 10.4, 11.3, 11.9], "spread": [1.8, 1.5, 1.2, 1.0]}}, "log10_share_of_sites_taken_if_it_did_not_react": {"r²SCAN+rVV10": [-3.4, -5.0, -6.1, -6.8], "rev-vdW-DF2": [-5.2, -6.5, -7.3, -7.9], "optB88-vdW": [-4.4, -5.9, -6.8, -7.4], "spread": [1.8, 1.5, 1.2, 1.1]}}, "reactions": [{"equation": "EtOH → OEt* + H*, by O–H scission", "note": "By r²SCAN+rVV10 at 450 °C its H could return within a second, so its rate holds only if that H is carried off.", "vibrations": "calculated and estimated", "over_its_transition_state_from_the_bound_molecule": {"log10_prefactor_per_second_at_250_C": 12.8, "arrhenius_activation_energy_eV_at_250_C": {"r²SCAN+rVV10": 0.72, "rev-vdW-DF2": 0.61, "optB88-vdW": 0.65}, "log10_rate_constant_per_second": {"r²SCAN+rVV10": [4.2, 5.9, 7.0, 7.8], "rev-vdW-DF2": [5.5, 6.9, 7.8, 8.5], "optB88-vdW": [5.0, 6.5, 7.5, 8.3], "spread": [1.3, 1.0, 0.8, 0.7]}}, "log10_reverse_rate_constant_per_second": {"r²SCAN+rVV10": [-6.9, -2.8, 0.0, 2.1], "rev-vdW-DF2": [-2.7, 0.6, 2.9, 4.5], "optB88-vdW": [-3.0, 0.4, 2.7, 4.4], "spread": [4.2, 3.4, 2.9, 2.4]}, "log10_chance_that_a_colliding_molecule_reacts_before_it_leaves": {"r²SCAN+rVV10": [-3.8, -3.7, -3.6, -3.5], "rev-vdW-DF2": [-4.3, -4.1, -3.9, -3.8], "optB88-vdW": [-4.0, -3.9, -3.8, -3.6], "spread": [0.5, 0.4, 0.3, 0.3]}, "log10_rate_per_site_per_second_if_it_were_the_only_reaction": {"r²SCAN+rVV10": [0.8, 0.8, 0.9, 1.0], "rev-vdW-DF2": [0.3, 0.4, 0.6, 0.7], "optB88-vdW": [0.6, 0.7, 0.7, 0.8], "spread": [0.5, 0.4, 0.3, 0.3]}}, {"equation": "EtOH → C₂H₅O* + H*, by C–H scission", "note": "By r²SCAN+rVV10 at 150 °C its H could return within a second, so its rate holds only if that H is carried off.", "vibrations": "calculated", "over_its_transition_state_from_the_bound_molecule": {"log10_prefactor_per_second_at_250_C": 11.8, "log10_rate_constant_per_second": {"r²SCAN+rVV10": [2.7, 4.4, 5.6, 6.5], "rev-vdW-DF2": [3.6, 5.2, 6.2, 7.0], "optB88-vdW": [2.4, 4.2, 5.4, 6.3], "spread": [1.2, 1.0, 0.8, 0.7]}}, "log10_rate_per_site_per_second_if_it_were_the_only_reaction": {"r²SCAN+rVV10": [-0.7, -0.6, -0.5, -0.4], "rev-vdW-DF2": [-1.5, -1.3, -1.1, -0.9], "optB88-vdW": [-2.0, -1.6, -1.4, -1.1], "spread": [1.3, 1.0, 0.9, 0.7]}}]}, "run_times": ["placing of the adsorbate's starts, by geometry alone: 3 s on 4 vCPUs (Intel Xeon).", "relaxations with a learned potential, and not DFT, 2 runs (73 atoms): 2 to 25 s each on one shared H100.", "anneals by molecular dynamics, and relaxations with a learned potential, and not DFT, 3 runs (73 atoms): 25 to 55 s each on one shared H100.", "search for poses with the learned potential PET-MAD-S 1.6.0 and D3 (73 atoms): 779 s on 16 vCPUs (Intel Xeon).", "search for poses with the learned potential PET-OMat-S 1.0.0 and D3 (73 atoms): 764 s on 16 vCPUs (Intel Xeon).", "r²SCAN+rVV10 relaxation in our DFT code, with the learned potential PET-OMat choosing the steps (64 atoms): 371 s on 16 vCPUs (AMD EPYC).", "r²SCAN+rVV10 single point in our DFT code, with a search for lower electronic states, 10 runs (64 to 73 atoms): 284 to 621 s each on 16 vCPUs (AMD EPYC, Intel Xeon).", "r²SCAN+rVV10 relaxation of a molecule in our DFT code, with the learned potential PET-MAD choosing the steps (9 atoms): 25 s on 8 vCPUs (AMD EPYC).", "r²SCAN+rVV10 single point of a molecule in our DFT code, with a search for lower electronic states (9 atoms): 20 s on 8 vCPUs (AMD EPYC).", "r²SCAN+rVV10 relaxation in our DFT code, with the learned potential PET-MAD choosing the steps, 8 runs (73 atoms): 399 to 2,832 s each on 16 vCPUs (AMD EPYC, Intel Xeon).", "search for the step's paths with the learned potential PET-MAD and D3(BJ), 2 runs (73 atoms): 995 to 1,602 s each on 32 vCPUs (AMD EPYC).", "r²SCAN+rVV10 search for saddles and their ends in our DFT code, with the learned potential PET-MAD choosing the steps, 2 runs (73 atoms): 4,581 to 5,946 s each on 32 vCPUs (AMD EPYC).", "rev-vdW-DF2 single point of a molecule in our DFT code, with a search for lower electronic states (9 atoms): 15 s on 8 vCPUs (AMD EPYC).", "optB88-vdW single point of a molecule in our DFT code, with a search for lower electronic states (9 atoms): 16 s on 8 vCPUs (AMD EPYC).", "RPBE single point of a molecule in our DFT code, with a search for lower electronic states (9 atoms): 8 s on 8 vCPUs (AMD EPYC).", "rev-vdW-DF2 single point in our DFT code, with a search for lower electronic states, 2 runs (64 to 73 atoms): 139 to 215 s each on 16 vCPUs (AMD EPYC, Intel Xeon).", "optB88-vdW single point in our DFT code, with a search for lower electronic states, 2 runs (64 to 73 atoms): 136 to 262 s each on 16 vCPUs (AMD EPYC, Intel Xeon).", "RPBE single point in our DFT code, with a search for lower electronic states, 2 runs (64 to 73 atoms): 123 to 278 s each on 16 vCPUs (AMD EPYC).", "rev-vdW-DF2 single points on 3 structures in our DFT code, with a search for lower electronic states, 2 runs (73 atoms): 571 to 686 s each on 16 vCPUs (AMD EPYC).", "optB88-vdW single points on 3 structures in our DFT code, with a search for lower electronic states, 2 runs (73 atoms): 448 to 918 s each on 16 vCPUs (AMD EPYC).", "RPBE single points on 3 structures in our DFT code, with a search for lower electronic states, 2 runs (73 atoms): 501 to 684 s each on 16 vCPUs (AMD EPYC, Intel Xeon).", "r²SCAN+rVV10 force constants by finite differences in our DFT code, 10 runs (64 to 73 atoms): 653 to 7,719 s each on 16 vCPUs (AMD EPYC, Intel Xeon).", "r²SCAN+rVV10 force constants by finite differences in our DFT code (9 atoms): 192 s on 8 vCPUs (AMD EPYC)."]}